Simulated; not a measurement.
{"formula": "NaAgHgBr4", "space_group": "Imma", "property": "electric field gradients and quadrupole couplings", "method": {"name": "r²SCAN+rVV10", "program": "dft", "known_error": "These runs use's own PAW data, which differ from the ground state's."}, "notes": ["The gradients are for atoms at rest. Vzz is the tensor's principal value of largest size. A coupling is the size of eQVzz/h, for the isotope's tabulated quadrupole moment Q (Stone, IAEA, INDC(NDS)-0833, 2021). A site's number counts its element's sites in the structure's order.", "Spin–orbit coupling is left out, which can move the gradients at and beside Hg. In our tests it moved some heavy elements' by next to nothing, and Bi's in Bi₂Se₃ by over half.", "We haven't compared a gradient at Hg with measurement, so the known error doesn't cover it.", "The remaining notes are on the crystal's structure and ground state.", "r²SCAN+rVV10 puts Cu's and Ag's filled d levels too high, so such a compound's gap is typically 1 to 2 eV too narrow, and can close."], "values": {"sites": {"Na": {"Vzz_1e21_V_per_m2": 0.135, "asymmetry": 0.44, "isotope": "23Na", "quadrupole_coupling_size_MHz": 0.339, "highest_NQR_line_MHz": 0.175}, "Ag": {"Vzz_1e21_V_per_m2": 2.6, "asymmetry": 0.53}, "Hg": {"Vzz_1e21_V_per_m2": -2.93, "asymmetry": 0.27, "Vzz_axis": "along b", "isotope": "201Hg", "quadrupole_coupling_size_MHz": 27.4, "highest_NQR_line_MHz": 13.9}, "Br1": {"Vzz_1e21_V_per_m2": 31.2, "asymmetry": 0.25, "isotope": "79Br", "quadrupole_coupling_size_MHz": 233, "highest_NQR_line_MHz": 118}, "Br2": {"Vzz_1e21_V_per_m2": 29.3, "asymmetry": 0.23, "isotope": "79Br", "quadrupole_coupling_size_MHz": 219, "highest_NQR_line_MHz": 110}}}, "structure": {"cell": {"a": 8.292, "b": 8.41, "c": 11.608}, "sites": [["Na", "4a", 0, 0, 0], ["Ag", "4c", 0.25, 0.25, 0.25], ["Hg", "4e", 0, 0.25, 0.6276], ["Br", "8h", 0, 0.0157, 0.2505], ["Br", "8i", 0.2403, 0.25, 0.0068]], "relaxed_in": "r²SCAN+rVV10", "starting_structure": "a calculated one from the Alexandria database"}, "ground_state": {"method": "r²SCAN+rVV10", "program": "dft", "energy_above_hull_meV_per_atom": 31, "magnetic_order": "none"}, "run_times": {"this_property": ["r²SCAN+rVV10 single point with electric field gradients (14 atoms, 5×5×5 k-mesh): 20 s on 4 vCPUs (Intel Xeon)."]}}